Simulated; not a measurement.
{"formula": "BiInS3", "space_group": "P2_1/m", "property": "point defect", "of": {"defect": "interstitial S"}, "method": {"name": "r²SCAN+rVV10 supercell at one k-point, searched from several starting structures in PBEsol, corrected for its size, and set against HSE06's band edges", "program": "VASP 6.6.1, with our DFT code for the band edges and the permittivity, and pydefect 0.10.1 for the correction", "known_error": "This sort of defect wasn't checked systematically, but donors' levels deeper than 0.1 eV were 0.4 eV from measured ones on average, and anion vacancies' 0.6 eV; formation energies were 0.5 eV off for Schottky and Frenkel pairs, nearly all in halides, and a like calculation of neutral oxygen vacancies was 0.8 eV off."}, "notes": ["Charges from +4 to −2 were calculated, in a supercell of 50 atoms whose images lie 10.2 Å apart. There, at one mean-value k-point, away from Γ, VASP relaxed 23 defect structures with PBEsol, and then, with r²SCAN+rVV10, the best at each charge that the defect held. A relaxation stops, often at its first step in the second functional, once it is predicted to gain under 4 meV more in the first or 8 meV in the second, and that gain is counted. One that runs out of steps may have up to 50 meV left. The size correction (after Kumagai and Oba) uses a static permittivity of 14 to 48 by axis.", "The remaining notes are on the crystal's structure and ground state.", "Without spin–orbit coupling, the gap in r²SCAN+rVV10 of a compound of Pb, Bi or Po can be far wider than the real one, as it is in PbTe and Bi₂Te₃.", "With spin–orbit coupling a gap in r²SCAN+rVV10 is usually too narrow, so it needn't be nearer the real one than the gap without."], "caution": "Some of these results are doubtful; see the notes after them.", "structure": {"cell": {"a": 6.535, "b": 3.887, "c": 9.791, "beta": 92.66}, "sites": [["Bi", "2e", 0.1092, 0.25, 0.3512], ["In", "2e", 0.7436, 0.25, 0.9946], ["S", "2e", 0.0713, 0.25, 0.851], ["S", "2e", 0.4269, 0.25, 0.1474], ["S", "2e", 0.748, 0.25, 0.4799]], "relaxed_in": "r²SCAN+rVV10", "starting_structure": "a calculated one from the Materials Project"}, "values": {"host_band_gap_eV": 1.97, "stable_charges": [4, 2, 0, -2], "further_charges_may_be_stable": true, "transition_levels": [{"charges": "+4/+2", "above_valence_band_eV": 0.22, "below_conduction_band_eV": 1.75}, {"charges": "+2/0", "above_valence_band_eV": 0.79, "below_conduction_band_eV": 1.18}, {"charges": "0/-2", "above_valence_band_eV": 1.42, "below_conduction_band_eV": 0.55}], "formation_energy_with_fermi_level_at_valence_band_top_eV": {"+4": -1.03, "+3": -0.69, "+2": -0.59, "+1": 0.4, "0": 0.99, "-2": 3.83}, "formation_energy_with_fermi_level_in_mid_gap_eV": 0.99, "growth_for_these_energies": {"favours_the_defect": "most", "chemical_potentials_from_elements_at_0_K_eV": {"S": 0.0}, "in_equilibrium_with": ["the phases into which the crystal would decompose, in its place", "elemental S"]}, "opposite_growth": {"chemical_potentials_from_elements_at_0_K_eV": {"S": -0.63}, "in_equilibrium_with": ["the phases into which the crystal would decompose, in its place", "solid Bi₂S₃ from the Materials Project", "solid Bi₃In₅S₁₂ from the Materials Project", "solid Bi₃In₄S₁₀ from the Materials Project"], "adds_to_formation_energy_eV": 0.63}, "capture_of_a_carrier": {"charge_before": 1, "captures": "hole", "zero_phonon_line_eV": 0.99, "relaxation_energy_eV": 0.9, "mean_phonon_energy_meV": null, "huang_rhys_factor": null, "classical_barrier_to_nonradiative_capture_eV": null, "emission_peak_if_radiative_eV": null, "emission_width_at_300_K_eV": null}}, "ground_state": {"method": "r²SCAN+rVV10", "program": "our DFT code", "energy_above_hull_meV_per_atom": 29, "magnetic_order": "none"}, "notes_on_the_results": {"notes": ["Aligned by the mean electrostatic potential, HSE06's valence-band top lies 0.27 eV below r²SCAN+rVV10's, and its conduction-band bottom 0.12 eV above r²SCAN+rVV10's, whose gap is 1.58 eV with the supercell's settings. These values leave out spin–orbit coupling, which narrows the ground state's gap by 0.50 eV. Unless it is said below, a deep level stays put while those edges move, so its depth changes by that edge's shift.", "The level (+4/+2) takes more than one electron at once (negative U), and there the charge +3 lies 0.12 eV higher. The level (+2/0) takes more than one electron at once (negative U), and there the charge +1 lies 0.20 eV higher. The level (0/−2) takes more than one electron at once (negative U), and there the charge −1 lies 0.72 eV higher with its hole self-trapped (and its self-interaction taken out).", "At a charge of −2, it has 1 In at 2.60 Å, 2 Bi at 2.67 to 2.71 Å and 4 S at 3.02 to 3.15 Å, and one S atom has moved 0.9 Å away from it. At a charge of 0, it has 1 S at 2.11 Å, and one S atom has moved 1.1 Å away from it. At a charge of +2, it has 2 S at 2.09 Å. At a charge of +4, it has 3 S at 2.07 to 2.13 Å.", "These energies put the crystal 23 meV per atom above its competing phases of other formulas, which is within the functional's error, so it is taken as level with them, which narrows the chemical potentials' range or fixes them.", "At a charge of +1 the defect can capture a hole from the valence-band top, which frees 0.99 eV. The atoms then rearrange, by 16.8 amu^½ Å in mass-weighted distance, and give 0.90 eV to phonons, so the emission peaks at 0.09 eV. Of that relaxation, 0.13 eV is the correction for the cell's size, mostly for the ions' polarisation beyond it. The motion and its forces are only those within the cell. An atom moves by 1.5 Å or more, so that distance is too long if a like site lies nearer. By the forces that set off that motion, the phonons' mean energy is 9 meV, and so the Huang–Rhys factor is 104. That makes the band 0.21 eV wide at half its height in the cold, and 0.51 eV at 300 K. The two states' parabolas cross 0.00 eV up, which is the classical barrier to capture without light. Any error in HSE06's gap passes into these energies. This capture is at the level (+2/+1), 0.99 eV above the valence-band top and 0.98 eV below the conduction-band bottom. That isn't among the levels above, since the state at a charge of +1 misses being stable by 0.20 eV where it comes nearest. In that state, with one unpaired electron and 60% of the atoms' spin on two S, it has 1 S at 2.00 Å, and one S atom has moved 1.2 Å away from it. One pair of parabolas doesn't describe so long a move, so the phonons' energy, the Huang–Rhys factor and the barrier can't be trusted. By these energies so much of what the capture frees goes to phonons that it would hardly give light, so its peak and width are only for information. In our tests in GaN, this method's emission peaks were 0.15 to 0.9 eV too low.", "That near the valence-band top, and at so high a charge, (+4/+2) may not lie in the gap at all, given the error of the correction for the cell's size. The search stops at a charge of +4, though the defect has more electrons to lose. So a level may be missing, and the formation energy too high where the Fermi level is low.", "With the Fermi level at the valence-band top, the formation energy is 3.13 eV at a charge of −1. By these runs that charge is never stable.", "With the Fermi level less than 0.29 eV above the valence-band top, or less than 0.05 eV below the conduction-band bottom, its energy is below zero, so it would form until it had pushed the Fermi level back.", "The level (+4/+2) lies inside r²SCAN's own valence band, and would leave the gap if it moved with that edge to HSE06's. Each charge's spin was chosen at a k-point that splits degenerate levels, and in PBEsol unless another came close there, so a higher one may be the true one. Only its likeliest places were calculated, so a lower one may have been missed. Only the nearest neighbours are listed, so longer bonds may be left out.", "The remaining notes are on the crystal's structure and ground state.", "The crystal lies 29 meV per atom above another structure of this formula, one built by analogy with a form of InSbS₃, in space group Pnma."]}, "run_times": {"this_property": ["Our DFT code, r²SCAN single point, 2 runs (10 atoms): 7 s (36 k-points) and 39 s (150 k-points) on 4 vCPUs.", "Our DFT code, r²SCAN single point with band energies (10 atoms, 36 k-points, bands at 102 k-points): 7 s on 16 vCPUs (Intel Xeon).", "Our DFT code, r²SCAN single point with band energies, 4 runs (10 atoms): from 8 s (72 k-points, bands at 4 k-points) to 15 s (36 k-points, bands at 46 k-points) on 4 vCPUs (Intel Xeon), summing to 48 s.", "Our DFT code, HSE06 single point with band energies (10 atoms, 36 k-points, bands at 5 k-points): 73 s on 16 vCPUs (AMD EPYC).", "Our DFT code, r²SCAN DFPT Γ-point phonons, permittivity and Born charges with their ground state (10 atoms, 60 k-points, further k-points of its own for the field's response): 84 s on 4 vCPUs (AMD EPYC 9R45).", "pydefect, finite-size charge corrections, 29 runs: 2 to 6 s each on 4 vCPUs, summing to 73 s.", "Its runs, timed or not, include those on the perfect crystal, and any on an element, but not those behind its hull of competing phases."]}}